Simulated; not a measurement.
{"formula": "Ca2Bi2O5", "space_group": "P2_1/c", "property": "large polarons", "method": {"name": "r²SCAN, by Fröhlich's model and Feynman's solution of it, from the band masses, the Born charges and the vibrations at Γ", "program": "dft", "known_error": "In our tests on six simple semiconductors and halides, the electrons' coupling lay within 20% of the value that follows from measurements in five (listed by Devreese, arXiv:cond-mat/0004497) and was half of it in CuCl (whose measured phonon we took from memory), and holes, edges of d or f bands and compounds of Pb, Bi or Po weren't tested."}, "notes": ["The values leave out spin–orbit coupling.", "The remaining notes are on the crystal's structure and ground state.", "With spin–orbit coupling a gap in r²SCAN is usually too narrow, so it needn't be nearer the real one than the gap without."], "caution": "Some of these results are doubtful; see the notes after them.", "values": {"electron_frohlich_coupling": null, "electron_polaron_binding_meV": null, "electron_polaron_mass_m_e": null, "hole_frohlich_coupling": null, "hole_polaron_binding_meV": null, "hole_polaron_mass_m_e": null, "mean_longitudinal_polar_phonon_meV": null}, "structure": {"cell": {"a": 7.034, "b": 6.665, "c": 6.243, "beta": 104.15}, "sites": [["Ca", "4e", 0.3892, 0.0811, 0.2093], ["Bi", "4e", 0.1235, 0.6187, 0.2297], ["O", "2a", 0, 0, 0], ["O", "4e", 0.3104, 0.6779, 0.9396], ["O", "4e", 0.3339, 0.1041, 0.8197]], "relaxed_in": "r²SCAN", "starting_structure": "a guess, made by putting other elements into another crystal's structure, and relaxing or resizing it with learned potentials"}, "ground_state": {"method": "r²SCAN", "program": "dft", "energy_above_hull_meV_per_atom": 51, "magnetic_order": "none"}, "notes_on_the_results": {"notes": ["A vibration at Γ is imaginary, at 42i cm⁻¹, so the crystal would distort. That vibration's kinetic energy is 52% O, 32% Ca and 16% Bi. The model can't be solved with that vibration. ε∞, which doesn't depend on the vibrations, is 4.90.", "The remaining notes are on the crystal's structure and ground state.", "Another structure of this formula, one from the Materials Project in space group P-1, lies 44 meV per atom below the crystal.", "Without spin–orbit coupling, a wide gap in r²SCAN of an oxide of Bi is typically within about 10% of the measured edge of absorption."]}, "run_times": {"this_property": ["r²SCAN DFPT Γ-point phonons, permittivity and Born charges with their ground state (18 atoms, 60 k-points, further k-points of its own for the field's response): 74 s on 16 vCPUs (AMD EPYC).", "r²SCAN single point with band energies (18 atoms, 36 k-points, bands at 105 k-points): 8 s on 16 vCPUs (AMD EPYC).", "Together these used 22 vCPU-minutes."]}}